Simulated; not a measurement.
{"subject": "A step of wet etching: the Al–N bond of AlF₂(H₂O)–NHAl(OH)₂(H₂O), attacked in water by HF, with 3 further water molecules", "context": "The cluster is a free molecule that stands for one site of AlN, with no lattice to hold it. A metal starts with at most four neighbours here, fewer than it has in many solids, and so may react far more easily than its film. Its levels include its uptake of water, which is taken to be fast, so they aren't like for like with a nonmetal's. It can take up only the case's own few waters, which it shares with any second metal, so it may still have too few. The etchant is met in dilute HF. Clusters and etchants are crossed systematically, so this needn't be a workable etch, and one step's rate isn't a film's etch rate.", "cluster_smiles": "[OH][Al]([OH])(<-[OH2])[NH:2][Al:1](<-[OH2])([F])[F]", "etchant_smiles": "[FH:3]", "numbered_atoms": "1 is the centre, 2 leaves it, and 3 or an atom like it attacks. Protons on N, O, S and halogens are free to move, so the names are of the starting forms.", "total_charge": 0, "method": {"search": "A learned potential (OrbMol-v2), with a correction for the solvent that we fitted to DFT, searched at random for the complexes, intermediates and saddles, with protons passing directly or by way of the other molecules. It kept only paths on which the named etchant breaks the named bond, though a water may bind the centre too, and which leave the cluster's other bonds whole. So an attack by another of the molecules, on another bond or on a capping group may be faster. It also left out structures with a further bridge to a metal, which can be much lower. Most of that search ran on a quicker network that we taught to copy the potential, which then refined the lowest. A second search tried more of the waters on each metal, and other ways of sharing them and their protons, at the minima and saddles of the likelier paths, and a third did so again at those that then seemed to decide the barrier. DFT converged those that seemed clearly lower, and ωB97M-V chose among them. B3LYP-D4 binds each of a metal's ligands about 10 kJ/mol more weakly than ωB97M-V. That, and its liking for H₃O⁺, were then allowed for in choosing those forms, the paths and the side wells. All structures are closed shells, so no path by way of radicals, or of the solid's own electrons and holes, was searched.", "structures_and_vibrations": "B3LYP-D4 in PySCF, in a C-PCM continuum of water with SMD's radii (but at least 2 Å for metals), then converged the lowest candidates, followed each saddle downhill to both its ends by relaxations in short steps, and gave the vibrations, by differences of its forces. Its basis is def2-SVP on H to F, and def2-TZVP on heavier atoms without the main groups' f functions, with diffuse functions on N, chalcogens and halogens. Every structure, vibration and energy here is from DFT or beyond. ", "energies": "Final energies are single points by PySCF, in the def2-TZVPD basis with density fitting, in SMD's continuum of water at 25 °C, with SMD18's radii for Br and I and at least 2 Å for each metal. Elements past Kr have def2's scalar-relativistic core potentials, and there is no other relativity, no spin–orbit coupling and no counterpoise correction. The second continuum is C-PCM, with 1.2 times the van der Waals radii (1.32 Å for H, and at least 2.4 Å for metals) and no surface tensions. The values in a vacuum are on the same structures. There most ions with two or more negative charges don't bind their last electrons, which only the basis holds in. CCSD(T) is a composite estimate of its basis limit in a vacuum, with ωB97M-V's solvation energy added: Hartree–Fock in quadruple zeta, MP2's correlation extrapolated from triple and quadruple zeta (both by PySCF), and Psi4's DLPNO-CCSD(T) less its local MP2 in triple zeta, with its normal cut-offs, but for a tight one on pairs and looser ones on triples. The bases are jun-cc-pV(n+d)Z for H, B to F and Al to Cl, cc-pwCVnZ for the d block, and aug-cc-pwCVnZ less its highest diffuse shell for the heavier p block, with core potentials from Cu on. The d block's outer cores and the heavier p block's d shells are correlated, and other cores are frozen. On 14 small reactions of ours, the local approximation was 0.014 eV (0.6% of their mean size) from canonical CCSD(T) on average, and at most 0.04 eV (3%), and bound every complex a little too weakly.", "charges_and_bond_orders": "Charges, Wiberg's bond orders (both in intrinsic atomic orbitals) and frontier levels are ωB97M-V's in SMD. Atoms are numbered by their lines in that point's own structure, and angles are in degrees.", "free_energies": "A free energy adds to each method's energy the zero-point and thermal terms of a rigid rotor and harmonic oscillator, with Grimme's free-rotor entropy for soft modes, at 1 mol/L. Each state is the lowest arrangement that was found for it, with no symmetry number or entropy of conformers, so values are for one bond. Changes of conformer and of hydrogen bonds, the moves of protons away from an intermediate's centre or within the reactants' and products' complexes, and a metal's uptake of water are all taken to be fast.", "barriers_and_rates": "The barrier is the largest rise in free energy along the path, from the separate reactants, their complex, or any intermediate that is reached before that rise's top. B3LYP-D4, with estimated thermal terms, judges which minima off the path are so reached. But where such a minimum seemed deep enough to raise the barrier, and its way in lay within about 30 kJ/mol of that top, ωB97M-V at 25 °C settles it for all methods. Every method's barrier is along the path that is lowest by ωB97M-V, which needn't be its own lowest. Rates are Eyring's, with no tunnelling or recrossing. The continuum is that of pure water at 25 °C at every temperature, which is a rough stand-in for a hot or concentrated bath, and its own entropy is counted in the energy. Bringing molecules together costs a gas's entropy here, so a barrier from the separate reactants probably grows too fast with temperature, by roughly 15 kJ/mol in 100 K, and these rates give no reliable activation energy."}, "known_errors": "These calculations missed their check against measurements, in every method. On 31 measured rates of molecules in water, ωB97M-V's barriers are 13 kJ/mol (17%) off on average, which is over a hundredfold in rate. It orders 49 of 53 clearly different pairs of molecules' rates rightly, but its differences are about as far off as the measured ones are large. Against 19 etch rates of Si, Ge and their compounds, each taken as one site's barrier, it's 27 kJ/mol (30%) off, and orders only 16 of 21 clear pairs rightly, so it doesn't predict selectivities. Its 22 activation energies are 30 kJ/mol (51%) too low on average. No molecule tested an oxidation, fluoride's attack on Si, or any bond of Si or Ge but Si–O, and nothing tested HfO₂, ZrO₂, a low-k film or any III–V compound but AlN. For metals, ωB97M-V's barriers are 15 kJ/mol (29%) too low on average for eight exchanges on dissolved Al and Ga. Against nine etch rates of metals' oxides they are 44 (54%) too low, and order only 8 of 14 clear pairs rightly. In our own tests, three new searches in place of the one, with an earlier and less thorough way of following them up, moved 102 barriers by 4 kJ/mol (6%) on average, 13 of them by over 10, and by at most 26. Converging and vibrating the structures again in a triple-zeta basis on every atom moved 21 smaller cases' barriers by 1.2 kJ/mol (1.4%) on average, and by at most 4. The forces leave out the grid's response. Adding it, on a finer grid, moved 34 structures' free energies by 0.3 kJ/mol on average (0.4% of a typical barrier), and by at most 3.", "separate_reactants": {"about": "The zero of every level is the cluster alone at 1 mol/L, and the etchant together with its waters at 1 mol/L, each in the continuum. The cluster's form has NH₂(Al)(Al) and OH(Al) in place of the named form's NH(Al)(Al) and OH₂(Al), since none was found that is clearly lower by ωB97M-V. Its metal has taken up no more water there, so the other levels include any that it then binds.", "cluster": {"centre": "Al6", "centre's_charge": 1.65, "centre's_neighbours": [{"atoms": "Al6–N5", "group": "NH₂(Al), which leaves", "length_ang": 1.907, "bond_order": 0.46, "charge": -1.07, "hydrogen_bonds_accepted": 0}, {"atoms": "Al6–O7", "group": "OH", "length_ang": 1.76, "bond_order": 0.56, "charge": -0.92, "hydrogen_bonds_accepted": 1, "angle_from_the_leaving_atom": 104}, {"atoms": "Al6–F8", "group": "F", "length_ang": 1.698, "bond_order": 0.57, "charge": -0.66, "hydrogen_bonds_accepted": 0, "angle_from_the_leaving_atom": 111}, {"atoms": "Al6–F9", "group": "F", "length_ang": 1.699, "bond_order": 0.56, "charge": -0.66, "hydrogen_bonds_accepted": 0, "angle_from_the_leaving_atom": 107}], "highest_filled_eV": -11.165, "lowest_empty_eV": 0.431}, "etchant_with_its_waters": {"molecules": "HF + 3 H₂O", "highest_filled_eV": -11.694}}, "mechanism": "binding first: the metal takes a new group, beside its waters or in place of one, and the bond breaks afterwards", "lowest_path_found": [{"point": "the reactants' complex", "molecules": "Al₂H₁₂NO₆F₂⁺ + F⁻ + H₂O", "free_energy_at_25_C_kJ_per_mol": {"ωB97M-V": -22.8, "PBE0-D3(BJ)": -14.7, "r²SCAN-D4": -28.3, "LC-ωPBE-D3(BJ)": -20.3, "ωB97M-V in C-PCM": -23.3}, "energy_without_thermal_terms_by_ωB97M-V_kJ_per_mol": -97.9, "centre": "Al6", "centre's_charge": 1.5, "centre's_neighbours": [{"atoms": "Al6–N5", "group": "NH₂(Al), which leaves", "length_ang": 2.017, "bond_order": 0.38, "charge": -1.05, "hydrogen_bonds_accepted": 0}, {"atoms": "Al6–O7", "group": "OH₂", "length_ang": 1.973, "bond_order": 0.34, "charge": -0.72, "hydrogen_bonds_accepted": 0, "angle_from_the_leaving_atom": 89}, {"atoms": "Al6–F8", "group": "F", "length_ang": 1.775, "bond_order": 0.47, "charge": -0.7, "hydrogen_bonds_accepted": 0, "angle_from_the_leaving_atom": 172}, {"atoms": "Al6–F9", "group": "F", "length_ang": 1.771, "bond_order": 0.47, "charge": -0.7, "hydrogen_bonds_accepted": 0, "angle_from_the_leaving_atom": 92}, {"atoms": "Al6–O11", "group": "OH₂", "length_ang": 1.982, "bond_order": 0.34, "charge": -0.72, "hydrogen_bonds_accepted": 0, "angle_from_the_leaving_atom": 92}, {"atoms": "Al6–O12", "group": "OH₂", "length_ang": 1.974, "bond_order": 0.33, "charge": -0.72, "hydrogen_bonds_accepted": 0, "angle_from_the_leaving_atom": 88}]}, {"point": "saddle 1", "what": "Between the two ends of its descents, Al6–F10 forms.", "unstable_mode_per_cm": "98i", "that_mode_mostly_changes": ["Al6–F10"], "free_energy_at_25_C_kJ_per_mol": {"ωB97M-V": 0.5, "PBE0-D3(BJ)": 12.9, "r²SCAN-D4": -3.6, "LC-ωPBE-D3(BJ)": 4.5, "ωB97M-V in C-PCM": 0.2}, "energy_without_thermal_terms_by_ωB97M-V_kJ_per_mol": -74.9, "centre": "Al6", "centre's_charge": 1.57, "centre's_neighbours": [{"atoms": "Al6–N5", "group": "NH₂(Al), which leaves", "length_ang": 1.885, "bond_order": 0.5, "charge": -1.04, "hydrogen_bonds_accepted": 0}, {"atoms": "Al6–O7", "group": "OH", "length_ang": 1.767, "bond_order": 0.55, "charge": -0.95, "hydrogen_bonds_accepted": 1, "angle_from_the_leaving_atom": 113}, {"atoms": "Al6–F8", "group": "F", "length_ang": 1.737, "bond_order": 0.49, "charge": -0.64, "hydrogen_bonds_accepted": 1, "angle_from_the_leaving_atom": 103}, {"atoms": "Al6–F9", "group": "F", "length_ang": 1.704, "bond_order": 0.57, "charge": -0.66, "hydrogen_bonds_accepted": 0, "angle_from_the_leaving_atom": 114}, {"atoms": "Al6–F10", "group": "F", "length_ang": 2.73, "bond_order": 0.11, "charge": -0.69, "hydrogen_bonds_accepted": 1, "angle_from_the_leaving_atom": 78}]}, {"point": "intermediate 1", "what": "an intermediate with the bond whole, and a new group other than water on the metal", "molecules": "Al₂H₁₂NO₆F₃ + H₂O", "free_energy_at_25_C_kJ_per_mol": {"ωB97M-V": -47.5, "PBE0-D3(BJ)": -28.4, "r²SCAN-D4": -49.2, "LC-ωPBE-D3(BJ)": -38.4, "ωB97M-V in C-PCM": -48.3}, "energy_without_thermal_terms_by_ωB97M-V_kJ_per_mol": -134.3, "centre": "Al6", "centre's_charge": 1.5, "centre's_neighbours": [{"atoms": "Al6–N5", "group": "NH₂(Al), which leaves", "length_ang": 1.999, "bond_order": 0.4, "charge": -1.03, "hydrogen_bonds_accepted": 0}, {"atoms": "Al6–O7", "group": "OH₂", "length_ang": 1.996, "bond_order": 0.32, "charge": -0.73, "hydrogen_bonds_accepted": 0, "angle_from_the_leaving_atom": 95}, {"atoms": "Al6–F8", "group": "F", "length_ang": 1.816, "bond_order": 0.41, "charge": -0.66, "hydrogen_bonds_accepted": 1, "angle_from_the_leaving_atom": 90}, {"atoms": "Al6–F9", "group": "F", "length_ang": 1.77, "bond_order": 0.48, "charge": -0.7, "hydrogen_bonds_accepted": 0, "angle_from_the_leaving_atom": 96}, {"atoms": "Al6–F10", "group": "F", "length_ang": 1.808, "bond_order": 0.42, "charge": -0.66, "hydrogen_bonds_accepted": 1, "angle_from_the_leaving_atom": 92}, {"atoms": "Al6–O13", "group": "OH₂", "length_ang": 2.041, "bond_order": 0.3, "charge": -0.69, "hydrogen_bonds_accepted": 0, "angle_from_the_leaving_atom": 178}]}, {"point": "saddle 2", "what": "Between the two ends of its descents, Al6–N5 breaks and H16 moves from O7 to O4.", "unstable_mode_per_cm": "90i", "that_mode_mostly_changes": ["N5–Al6"], "free_energy_at_25_C_kJ_per_mol": {"ωB97M-V": -0.6, "PBE0-D3(BJ)": 10.7, "r²SCAN-D4": -2.6, "LC-ωPBE-D3(BJ)": 10.8, "ωB97M-V in C-PCM": -8.9}, "energy_without_thermal_terms_by_ωB97M-V_kJ_per_mol": -67.7, "centre": "Al6", "centre's_charge": 1.62, "centre's_neighbours": [{"atoms": "Al6–N5", "group": "NH₂(Al), which leaves", "length_ang": 3.065, "bond_order": 0.1, "charge": -1.07, "hydrogen_bonds_accepted": 0}, {"atoms": "Al6–O7", "group": "OH", "length_ang": 1.759, "bond_order": 0.56, "charge": -0.9, "hydrogen_bonds_accepted": 1, "angle_from_the_leaving_atom": 81}, {"atoms": "Al6–F8", "group": "F", "length_ang": 1.713, "bond_order": 0.51, "charge": -0.63, "hydrogen_bonds_accepted": 1, "angle_from_the_leaving_atom": 74}, {"atoms": "Al6–F9", "group": "F", "length_ang": 1.716, "bond_order": 0.54, "charge": -0.67, "hydrogen_bonds_accepted": 0, "angle_from_the_leaving_atom": 174}, {"atoms": "Al6–F10", "group": "F", "length_ang": 1.715, "bond_order": 0.51, "charge": -0.64, "hydrogen_bonds_accepted": 1, "angle_from_the_leaving_atom": 73}], "other_changing_bonds": [{"atoms": "O4–H16", "length_ang": 1.044, "bond_order": 0.61}, {"atoms": "O7–H16", "length_ang": 1.462, "bond_order": 0.21}]}, {"point": "the products' complex", "molecules": "AlH₆O₃F₃ + AlH₈NO₄", "free_energy_at_25_C_kJ_per_mol": {"ωB97M-V": -105.6, "PBE0-D3(BJ)": -85.6, "r²SCAN-D4": -110.8, "LC-ωPBE-D3(BJ)": -96.0, "ωB97M-V in C-PCM": -113.4}, "energy_without_thermal_terms_by_ωB97M-V_kJ_per_mol": -184.8, "centre": "Al6", "centre's_charge": 1.52, "centre's_neighbours": [{"atoms": "Al6–N5", "group": "NH₃(Al), which leaves", "length_ang": 5.901, "bond_order": 0, "charge": -0.8, "hydrogen_bonds_accepted": 0}, {"atoms": "Al6–O4", "group": "OH₂", "length_ang": 1.958, "bond_order": 0.34, "charge": -0.73, "hydrogen_bonds_accepted": 0}, {"atoms": "Al6–O7", "group": "OH₂", "length_ang": 2.023, "bond_order": 0.3, "charge": -0.69, "hydrogen_bonds_accepted": 0}, {"atoms": "Al6–F8", "group": "F", "length_ang": 1.803, "bond_order": 0.41, "charge": -0.65, "hydrogen_bonds_accepted": 1}, {"atoms": "Al6–F9", "group": "F", "length_ang": 1.768, "bond_order": 0.46, "charge": -0.71, "hydrogen_bonds_accepted": 0}, {"atoms": "Al6–F10", "group": "F", "length_ang": 1.768, "bond_order": 0.48, "charge": -0.7, "hydrogen_bonds_accepted": 0}, {"atoms": "Al6–O13", "group": "OH₂", "length_ang": 1.943, "bond_order": 0.36, "charge": -0.73, "hydrogen_bonds_accepted": 0}]}], "barrier": {"at_25_C_kJ_per_mol": {"ωB97M-V": 46.9, "PBE0-D3(BJ)": 39.2, "r²SCAN-D4": 46.6, "LC-ωPBE-D3(BJ)": 49.2, "ωB97M-V in C-PCM": 39.4}, "range_over_the_methods_kJ_per_mol": 10.0, "that_range_as_percent_of_ωB97M-V's_barrier": 21, "by_ωB97M-V_it_runs": "from intermediate 1 to saddle 2", "its_parts_by_ωB97M-V_kJ_per_mol": {"energy_in_a_vacuum": 36.2, "the_continuum": 30.3, "zero_point_energy": -13.5, "thermal_enthalpy": 3.4, "minus_T_times_entropy": -9.5}, "the_same_rise_by_the_structures'_B3LYP-D4_kJ_per_mol": 36.6}, "rates": [{"celsius": 25, "barrier_by_ωB97M-V_kJ_per_mol": 46.9, "log10_of_the_rate_per_second_with_1_mol_per_L_of_etchant": {"ωB97M-V": 4.6, "PBE0-D3(BJ)": 5.9, "r²SCAN-D4": 4.6, "LC-ωPBE-D3(BJ)": 4.2, "ωB97M-V in C-PCM": 5.9}}, {"celsius": 80, "barrier_by_ωB97M-V_kJ_per_mol": 45.7, "log10_of_the_rate_per_second_with_1_mol_per_L_of_etchant": {"ωB97M-V": 6.1, "PBE0-D3(BJ)": 7.3, "r²SCAN-D4": 6.2, "LC-ωPBE-D3(BJ)": 5.8, "ωB97M-V in C-PCM": 7.2}}], "net_reaction": {"about": "That bond's reaction with the neutral reagent, between separate molecules in the continuum with no explicit water, each at 1 mol/L but for water, which is pure. The form of [OH][Al]([OH])(<-[OH2])[NH][Al](<-[OH2])([F])[F] that is used has NH₂(Al)(Al) and OH(Al) in place of the named form's NH(Al)(Al) and OH₂(Al), since none was found that is clearly lower by ωB97M-V. The form of [NH2][Al]([OH])([OH])<-[OH2] that is used has NH₃(Al) and OH(Al) in place of the named form's NH₂(Al) and OH₂(Al), since none was found that is clearly lower by ωB97M-V. Against eight measured equilibria, ωB97M-V's net reactions are 28 kJ/mol (109%) too favourable for the four in which HF replaces a borate's OH, and 6 (47%) off on average for the rest. Against the NBS tables (Wagman et al., J. Phys. Chem. Ref. Data 11, Suppl. 2, 1982), ωB97M-V in SMD hydrates a lone HF 14 kJ/mol (43%) too weakly, and a water 4 kJ/mol (16%) too strongly, which by itself makes the side with HF too high.", "smiles": "F + [OH][Al]([OH])(<-[OH2])[NH][Al](<-[OH2])([F])[F] >> [NH2][Al]([OH])([OH])<-[OH2] + [OH2]->[Al]([F])([F])[F]", "free_energy_at_25_C_kJ_per_mol": {"ωB97M-V": -82.9, "PBE0-D3(BJ)": -74.7, "r²SCAN-D4": -81.9, "LC-ωPBE-D3(BJ)": -78.2, "CCSD(T)": -88.2, "ωB97M-V in C-PCM": -73.0}, "energy_without_thermal_terms_by_ωB97M-V_kJ_per_mol": -71.7}, "starts_in_the_search": 11907, "series": ["MF₂(H₂O)–NHM(OH)₂(H₂O), in which what changes is the element M", "AlF₂(H₂O)–NHAl(OH)₂(H₂O) with each etchant"], "structures_ang": {"the separate cluster": ["O -0.014 -1.773 -0.159", "Al 1.081 -0.529 0.663", "O 1.493 -1.250 2.181", "O 2.445 -0.096 -0.315", "N -0.180 0.907 0.766", "Al -1.293 1.266 -0.740", "O -1.619 -0.323 -1.424", "F -2.704 2.082 -0.268", "F -0.389 2.235 -1.804", "H 0.355 -2.558 -0.596", "H 2.250 -0.906 2.674", "H -0.792 0.728 1.573", "H -2.516 -0.592 -1.665", "H 0.332 1.763 1.015", "H -0.744 -1.342 -0.761", "H 2.294 0.387 -1.139"], "the reactants' complex": ["O 0.583 -2.391 1.341", "Al -0.027 -0.847 1.912", "O -1.833 -0.709 1.614", "O 0.273 -0.675 3.615", "N 0.677 0.478 0.774", "Al 1.411 0.198 -1.084", "O 2.175 -1.519 -0.482", "F 1.918 -0.237 -2.728", "F 2.887 1.096 -0.692", "F -2.582 -0.074 -0.579", "O 0.602 1.891 -1.722", "O -0.290 -0.690 -1.545", "O -1.866 2.424 -0.979", "H 0.814 -3.086 1.971", "H -2.448 -1.319 2.050", "H -2.218 -0.439 0.659", "H -0.378 -0.877 -2.492", "H -0.014 1.233 0.704", "H 1.627 -2.020 0.205", "H 2.374 -2.132 -1.206", "H 1.463 0.917 1.265", "H 1.145 2.668 -1.514", "H -0.345 2.125 -1.471", "H -1.200 -0.443 -1.201", "H -0.092 0.089 4.082", "H -2.417 2.819 -1.671", "H -2.239 1.517 -0.827"], "saddle 1": ["O 1.466 -2.488 -0.235", "Al 0.511 -0.756 -0.686", "O 0.571 -1.241 -2.421", "O -1.202 -1.683 -0.533", "N -0.353 1.034 -0.941", "Al -0.544 2.279 0.461", "O 0.403 1.867 1.895", "F -2.173 2.011 1.005", "F -0.515 3.909 -0.033", "F 2.123 2.433 -0.099", "O -3.052 -0.540 0.915", "O 2.201 0.111 -0.587", "O 0.420 -0.654 1.293", "H 1.363 -3.191 -0.897", "H 1.358 -0.946 -2.896", "H -1.938 -1.270 0.024", "H -1.592 -1.940 -1.384", "H 0.171 1.470 -1.707", "H -2.776 0.400 1.014", "H 1.330 2.106 1.714", "H -1.277 0.852 -1.346", "H 1.333 -2.899 0.635", "H -3.087 -0.894 1.817", "H 2.213 1.183 -0.355", "H 2.898 -0.323 -0.074", "H -0.296 -1.120 1.752", "H 0.446 0.289 1.671"], "intermediate 1": ["O 0.484 -1.786 1.797", "Al -0.894 -1.519 0.402", "O -2.025 -2.660 1.117", "O 0.280 -1.996 -0.870", "N -0.897 0.354 0.781", "Al -0.081 1.652 -0.502", "O 1.246 0.366 -1.257", "F -1.188 1.064 -1.816", "F -1.111 3.021 -0.057", "F 1.231 2.095 0.660", "O 2.287 0.105 2.042", "O -2.251 -1.156 -1.055", "O 0.776 2.914 -1.857", "H 0.910 -2.657 1.821", "H -1.767 -3.057 1.959", "H -0.110 -2.273 -1.710", "H 0.957 -0.607 -1.184", "H -0.498 0.551 1.702", "H 3.138 -0.115 1.632", "H 2.112 0.423 -0.825", "H -1.872 0.660 0.861", "H 1.220 -1.098 1.879", "H 1.941 0.880 1.530", "H -1.992 -0.295 -1.487", "H -3.174 -1.062 -0.771", "H 1.063 2.521 -2.698", "H 0.215 3.671 -2.093"], "saddle 2": ["O -0.174 -2.352 1.223", "Al -1.225 -0.763 0.689", "O -2.638 -1.570 1.374", "O -0.198 0.207 1.943", "N -0.495 -0.673 -0.971", "Al 1.922 1.209 -1.080", "O 1.341 1.589 0.536", "F 2.551 -0.371 -1.284", "F 3.292 2.214 -1.317", "F 0.862 1.678 -2.344", "O -1.496 2.675 -1.435", "O -2.245 0.900 0.355", "O 2.346 -2.387 0.492", "H -2.138 2.735 -2.159", "H -3.482 -1.112 1.274", "H 0.473 0.814 1.422", "H 0.318 -0.313 2.579", "H 0.016 -1.451 -1.379", "H 1.804 2.297 1.006", "H 0.788 -2.411 0.929", "H -0.894 -0.117 -1.723", "H -0.582 -3.213 1.044", "H -0.668 2.344 -1.846", "H -1.947 1.587 -0.318", "H -2.605 1.380 1.117", "H 2.449 -1.685 -0.189", "H 2.628 -3.209 0.061"], "the products' complex": ["O 0.782 1.574 -0.456", "Al 1.542 0.151 -1.249", "O 3.255 0.061 -1.691", "O -1.480 0.938 0.606", "N 1.136 0.837 -3.138", "Al -1.688 -0.557 1.852", "O -2.112 0.754 3.334", "F 0.034 -0.246 2.286", "F -3.410 -0.510 1.452", "F -1.826 -1.928 2.959", "O 1.954 -0.472 0.612", "O 0.462 -1.276 -1.424", "O -1.233 -1.778 0.411", "H 0.596 2.344 -1.009", "H 3.869 -0.207 -0.996", "H -2.151 1.002 -0.090", "H -0.581 1.191 0.192", "H 1.628 1.714 -3.340", "H -1.054 -2.682 0.714", "H 0.142 1.018 -3.306", "H 1.436 0.174 -3.859", "H 1.210 -0.403 1.279", "H -1.399 1.365 3.586", "H 0.037 -1.426 -2.279", "H -0.542 -1.563 -0.323", "H -2.903 1.301 3.200", "H 2.295 -1.377 0.677"]}, "run_times": ["search by a learned potential (OrbMol-v2) plus a model of solvation (27 atoms): 722 s on 32 vCPUs (Intel Xeon).", "convergence of saddles, with the descents to their ends, by B3LYP-D4 in C-PCM water, in PySCF, 4 runs (27 atoms): 379 to 759 s each on 8 vCPUs (AMD EPYC, Intel Xeon).", "relaxation of the lowest candidates by B3LYP-D4 in C-PCM water, in PySCF, 7 runs (16 to 27 atoms): 170 to 533 s each on 8 vCPUs (AMD EPYC, Intel Xeon).", "search by a learned potential (OrbMol-v2) plus a model of solvation, 11 runs (11 to 27 atoms): 48 to 984 s each on 16 vCPUs (AMD EPYC, Intel Xeon).", "vibrations by B3LYP-D4 in C-PCM water, in PySCF, 7 runs (27 atoms): 533 to 874 s each on 32 vCPUs (AMD EPYC, Intel Xeon).", "def2-TZVPD single points in PySCF, in four functionals in SMD water, and in ωB97M-V also in C-PCM and a vacuum, 10 runs (27 atoms): 591 to 798 s each on 8 vCPUs (AMD EPYC, Intel Xeon).", "vibrations by B3LYP-D4 in C-PCM water, in PySCF (16 atoms): 253 s on 16 vCPUs (Intel Xeon).", "relaxation of the lowest candidates by B3LYP-D4 in C-PCM water, in PySCF, 8 runs (2 to 11 atoms): 12 to 121 s each on 4 vCPUs (AMD EPYC, Intel Xeon).", "vibrations by B3LYP-D4 in C-PCM water, in PySCF, 5 runs (2 to 11 atoms): 7 to 144 s each on 4 vCPUs (AMD EPYC, Intel Xeon).", "def2-TZVPD single points in PySCF, in four functionals in SMD water, and in ωB97M-V also in C-PCM and a vacuum, 6 runs (2 to 16 atoms): 11 to 322 s each on 4 vCPUs (AMD EPYC, Intel Xeon).", "search by a learned potential (OrbMol-v2) plus a model of solvation, 2 runs (2 to 7 atoms): 11 to 107 s each on 4 vCPUs (AMD EPYC)."]}